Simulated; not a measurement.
{"formula": "Ca2WO5", "space_group": "C2", "property": "surface energy and band edges", "of": {"face": "(1 1 0)", "terminations": ["CaO, with O at 0.52 Å beneath it as cut", "O, with CaO at 1.07 Å beneath it as cut"]}, "method": {"name": "r²SCAN on a slab", "program": "dft"}, "notes": ["The cut breaks 9.5 Ca–O (2.30 to 2.69 Å) and 3.2 W–O (2.45 Å) bonds per nm², for the two new faces together.", "The slab's two sides differ, so its energy and stress are their means, and any pair of numbers is in the order of the terminations.", "The slab is bare and stoichiometric. A learned potential (PET-OMat) chose its cut.", "The values leave out spin–orbit coupling.", "The remaining notes are on the crystal's structure and ground state.", "In a wide-gap oxide of Ti, V, Nb, Ta, Mo or W, the gap in r²SCAN is typically 0 to 15% below the measured edge of absorption, by our tests."], "caution": "Some of these results are doubtful; see the notes after them.", "values": {"mean_surface_energy_J_per_m2": null, "ionisation_energy_eV": null, "electron_affinity_eV": null}, "structure": {"cell": {"a": 10.57, "b": 4.236, "c": 6.498, "beta": 124.25}, "sites": [["Ca", "4c", 0.1922, 0, 0.7394], ["W", "2a", 0, 0.0603, 0], ["O", "2a", 0, 0.4826, 0], ["O", "4c", 0.0452, 0.9809, 0.3191], ["O", "4c", 0.2107, -0.0008, 0.125]], "relaxed_in": "r²SCAN", "starting_structure": "a calculated one from the Alexandria database", "slab": {"atoms": 40, "thickness_A": 19.1, "surface_cell": {"a": 5.69, "b": 6.0, "gamma": 112.5}}}, "ground_state": {"method": "r²SCAN", "program": "dft", "energy_above_hull_meV_per_atom": 71, "magnetic_order": "none"}, "notes_on_the_results": {"notes": ["As cut, the slab has an electric field inside, from a polar cut or from charge that passes between its sides, and it wasn't relaxed. Another termination of this face needn't have one. Such a field tilts a slab's levels, and makes its energy depend on its thickness. So its figures are unreliable, and none is given as a value.", "The remaining notes are on the crystal's structure and ground state.", "Another structure of this formula, one from the Materials Project in space group P2_1/c, lies 29 meV per atom below the crystal."], "on_the_method": {"known_error": "None applies, since it gives no value."}}, "run_times": {"this_property": ["The learned potential PET-OMat, first guess at the structure, which DFT may not use (8 atoms): 8 s on 4 vCPUs (AMD EPYC).", "The learned potential PET-OMat, screening and relaxations of candidate slabs, 4 runs (at most 128 atoms): from 34 s (1 face) to 7.0 min (14 faces) on 16 vCPUs, summing to 10 min.", "r²SCAN relaxation in a fixed cell, 6 runs (cell with vacuum): from 9 s (24 atoms, 16 k-points, 6 steps) to 78 s (80 atoms, 9 k-points, 9 steps) on 16 vCPUs, summing to 3.0 min.", "r²SCAN single point, 10 runs: from 8 s (8 atoms, 5×5×5 k-mesh) to 32 s (24 atoms, 25 k-points, cell with vacuum) on 4 vCPUs (AMD EPYC), summing to 3.0 min.", "r²SCAN single point, 10 runs: from 16 s (32 atoms, 25 k-points, cell with vacuum) to 5.7 min (80 atoms, 60 k-points, cell with vacuum) on 16 vCPUs (AMD EPYC), summing to 13 min.", "r²SCAN single point with band energies, 3 runs (cell with vacuum): from 41 s (32 atoms, 25 k-points, bands at 43 k-points) to 77 s (80 atoms, 9 k-points, bands at 13 k-points) on 16 vCPUs (AMD EPYC), summing to 2.7 min.", "r²SCAN single point with band energies, 2 runs (8 atoms, bands at 1 k-point): 6 s (45 k-points) and 7 s (75 k-points) on 4 vCPUs (AMD EPYC).", "HSE06 single point with band energies (8 atoms, 45 k-points, bands at 7 k-points): 12 s on 16 vCPUs (AMD EPYC).", "HSE06 single point, 3 runs (cell with vacuum): from 18 s (24 atoms, 9 k-points) to 52 s (48 atoms, 4 k-points) on 16 vCPUs (AMD EPYC), summing to 95 s.", "Together these used 8.5 vCPU-hours.", "These runs were for 5 cuts of its faces together."]}}